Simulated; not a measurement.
{"formula": "ThC", "space_group": "Fm-3m", "property": "relaxed structure and ground state", "method": {"name": "PBE", "program": "dft", "in_general": "The crystal is relaxed with density functional theory in a plane-wave PAW code, using PBE, a GGA functional, with spin. DFT starts from a learned potential's guess (PET-MAD or PET-OMat) where that lies near the starting structure, and from the starting structure too where the guess goes far. A few collinear magnetic orders are tried wherever a moment survives, and the relaxation keeps the starting symmetry unless such an order lowers it. All this is at 0 K, for perfectly ordered crystals, without zero-point energy, spin–orbit coupling, a Hubbard U or long-range dispersion forces."}, "notes": ["Thorium has no stable isotope, so this crystal is radioactive."], "values": {"volume_Å3_per_atom": 19.13, "density_g_per_cm3": 10.59, "formation_energy_eV_per_atom": -0.275, "band_gap_eV": 0.0, "magnetic_order": "none"}, "structure": {"cell": {"a": 5.348}, "sites": [["Th", "4a", 0, 0, 0], ["C", "4b", 0.5, 0.5, 0.5]], "relaxed_in": "PBE", "starting_structure": "a calculated one from the Materials Project", "before_relaxation": {"space_group": "Fm-3m", "cell": {"a": 5.363}, "sites": [["Th", "4a", 0, 0, 0], ["C", "4b", 0.5, 0.5, 0.5]]}}, "notes_on_the_results": {"notes": ["Relaxed ThC: space group Fm-3m, 2 atoms in the primitive cell, 19.13 Å³ per atom, 10.59 g/cm³", "Neighbours: Th has 6 C at 2.67 Å and 12 Th at 3.78 Å [ThC₆ octahedron]. C has 6 Th at 2.67 Å.", "Formation energy: −0.275 eV per atom, from fcc Th (space group Fm-3m) and graphite (space group P6_3/mmc).", "Magnetism: no moments. No lower state came from starting with parallel spins.", "Band gap (PBE): none, so it is a metal. The density of states at the Fermi level, averaged over about 0.1 eV, is 0.50 per eV per atom."]}, "run_times": {"this_calculation": ["PBE single point, 4 runs (2 atoms): from 2 s (6×6×6 k-mesh, spin-polarised) to 3 s (11×11×11 k-mesh, spin-polarised, light settings) on 4 vCPUs (AMD EPYC), summing to 11 s.", "PBE relaxation, 2 runs (2 atoms, 4 steps): 4 s (5,488 k-points) and 5 s (14×14×14 k-mesh) on 4 vCPUs.", "PBE single point with band energies (2 atoms, 11×11×11 k-mesh, bands at 177 k-points): 3 s on 4 vCPUs (AMD EPYC).", "Together these used 92 vCPU-seconds."]}}